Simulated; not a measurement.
{"formula": "BaRhBi", "space_group": "C2/m", "property": "electric field gradients and quadrupole couplings", "method": {"name": "r²SCAN+rVV10", "program": "dft", "known_error": "In our tests on 74 crystals, 83 quadrupole couplings of various elements lay typically 10% from the measured ones, and within 25% four times in five, though small ones can be far off."}, "notes": ["The gradients are for atoms at rest. Vzz is the tensor's principal value of largest size. A coupling is the size of eQVzz/h, for the isotope's tabulated quadrupole moment Q (Stone, IAEA, INDC(NDS)-0833, 2021, and for Bi arXiv:2503.19488). The gradients are calculated with harder PAW data than usual, which can change the gradients at elements other than Bi by about a tenth.", "Spin–orbit coupling is left out, which can move the gradients at and beside Bi. In our tests it moved some heavy elements' by next to nothing, and Bi's in Bi₂Se₃ by over half."], "caution": "Some of these results are doubtful; see the notes after them.", "values": {"sites": {"Ba": {"Vzz_1e21_V_per_m2": -8.63, "asymmetry": 0.23, "isotope": "137Ba", "quadrupole_coupling_size_MHz": 49.3, "highest_NQR_line_MHz": 24.9}, "Rh": {"Vzz_1e21_V_per_m2": -6.81, "asymmetry": 0.97}, "Bi": {"Vzz_1e21_V_per_m2": 33.0, "asymmetry": 0.55, "Vzz_axis": "at 79° to its shortest bond (to Rh)", "isotope": "209Bi", "quadrupole_coupling_size_MHz": 337, "highest_NQR_line_MHz": 54.8}}}, "structure": {"cell": {"a": 12.923, "b": 4.69, "c": 6.04, "beta": 104.69}, "sites": [["Ba", "4i", 0.1215, 0, 0.3028], ["Rh", "4i", 0.2089, 0, 0.8688], ["Bi", "4i", 0.3938, 0, 0.2062]], "relaxed_in": "r²SCAN+rVV10", "starting_structure": "a calculated one from the Alexandria database"}, "ground_state": {"method": "r²SCAN+rVV10", "program": "dft", "energy_above_hull_meV_per_atom": 52, "magnetic_order": "none"}, "notes_on_the_results": {"notes": ["By Löwdin's projections, Bi's p orbital along the axis of Vzz holds 1.09 electrons, and the two across it 1.19 each on average. These counts move charge from anions to cations, so they compare only between sites with like neighbours, and to about 0.03 electron. In our tests an imbalance of under 0.2 electron followed the gradient poorly.", "At Ba and Rh, a coarser mesh of k-points may change the gradient by up to a quarter, or by 0.04 × 10²¹ V/m² where it is small.", "Where the asymmetry is near 1, Vzz's sign and axis say little."]}, "run_times": {"this_property": ["r²SCAN+rVV10 single point with electric field gradients, 2 runs (6 atoms, 800 eV cutoff): 47 s (1,188 k-points) and 80 s (2,520 k-points) on 16 vCPUs (AMD EPYC).", "r²SCAN+rVV10 single point (6 atoms, 512 k-points): 11 s on 16 vCPUs (AMD EPYC).", "Together these used 37 vCPU-minutes."]}}